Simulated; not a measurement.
{"formula": "Ba2YbCmO6", "space_group": "Fm-3m", "property": "effective masses", "method": {"name": "r²SCAN without spin–orbit coupling or phonons, as the bare bands' conductivity masses, averaged over each edge's carriers at 300 K", "program": "The DFT code and BoltzTraP2 26.3.1", "known_error": "We have no test on magnets or on f bands, whose masses depend strongly on the functional."}, "notes": ["The distance to the next band is the least at one k-point, among the states within 0.1 eV of the edge.", "The masses are averaged over magnetic domains.", "A density-of-states mass is that of one band with both spins which would hold as many carriers.", "The moments are held in their order, which a real crystal may have lost at 300 K. Another order, even of nearly the same energy, can halve or double a heavy mass.", "In reality an actinide's 5f bands are much changed by spin–orbit coupling and by correlation, which are left out, so the figures for any edge that is made of them are only a rough guide.", "Coordinates of k are in the reciprocal axes of the conventional cell.", "The remaining notes are on the crystal's structure and ground state.", "Nearly all the compounds of Cm from which the hull is built are copies of like elements' compounds, so a missing competing phase is likelier than usual.", "r²SCAN binds trivalent Yb too weakly, by about 0.6 eV for each Yb atom beyond its usual error, and divalent YbCl₂ by 0.4, in our tests against measurement. It also puts Yb's filled 4f levels too high, which narrows the gap of a compound of divalent Yb or closes it.", "Beside the open 4f shell of trivalent Ce, Eu or Yb, the gap in r²SCAN usually opens at the 4f levels, and was 4 to 8 times too narrow in our tests on five oxides.", "With spin–orbit coupling a gap in r²SCAN is usually too narrow, so it needn't be nearer the real one than the gap without.", "r²SCAN can choose the wrong magnetic order, or give one to a crystal that really has none."], "caution": "Some of these results are doubtful; see the notes after them.", "structure": {"cell": {"a": 8.629}, "sites": [["Ba", "8c", 0.25, 0.25, 0.25], ["Yb", "4a", 0, 0, 0], ["Cm", "4b", 0.5, 0.5, 0.5], ["O", "24e", 0.2509, 0, 0]], "relaxed_in": "r²SCAN", "starting_structure": "a guess, made by putting other elements into another crystal's structure, with its cell estimated from like compounds, by learned potentials and a fit to DFT's volumes"}, "values": {"electron_mass_mₑ": 0.69, "electron_density_of_states_mass_mₑ": 6.9, "effective_density_of_conduction_states_at_300_K_per_cm3": 4.6e+20, "conduction_bottom_at": "L", "distance_to_the_next_conduction_band_of_its_spin_eV": 0.0, "distance_to_the_conduction_bottom_of_the_other_spin_eV": 2.44, "hole_mass_mₑ": 1.7, "hole_density_of_states_mass_mₑ": 3.8, "effective_density_of_valence_states_at_300_K_per_cm3": 1.9e+20, "valence_top_at": "near k = (0.56, 0.56, 0.04)", "distance_to_the_next_valence_band_of_its_spin_eV": 0.05, "distance_to_the_valence_top_of_the_other_spin_eV": 0.87}, "ground_state": {"method": "r²SCAN", "program": "dft", "energy_above_hull_meV_per_atom": 2, "magnetic_order": "ferrimagnetic"}, "notes_on_the_results": {"notes": ["Spin–orbit coupling, which is left out, takes much of r²SCAN's gap, so the real masses may be far from these, and even several times lighter.", "The gap of these bands, 0.14 eV, is well under HSE06's, 0.75, so their edges may be other states than the real ones, or have other shapes.", "The remaining notes are on the crystal's structure and ground state.", "A distortion to a lower symmetry strains the crystal by up to 0.8% and shifts atoms by up to 0.05 Å, which is averaged out in the structure that is given."]}, "run_times": {"this_property": ["r²SCAN single point with band energies, 2 runs (10 atoms, 6×6×6 k-mesh, spin-polarised): 89 s (bands at 1 k-point) and 2.0 min (bands at 40 k-points) on 4 vCPUs (Intel Xeon).", "r²SCAN single point with band energies, 5 runs (10 atoms, 6×6×6 k-mesh, spin-polarised): from 38 s (bands at 320 k-points) to 58 s (bands at 266 k-points) on 16 vCPUs (Intel Xeon), summing to 3.9 min.", "BoltzTraP2, band interpolation and Boltzmann transport (10 atoms, 5 bands, 766 irreducible k-points): 29 s on 4 vCPUs (AMD EPYC).", "Together these used 79 vCPU-minutes."]}}